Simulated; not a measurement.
{"formula": "BiTeI", "space_group": "P2_1/m", "property": "point defect", "of": {"defect": "Mn on Bi's site"}, "method": {"name": "r²SCAN+rVV10 supercell at one k-point, searched from several starting structures in PBEsol, corrected for its size, and set against HSE06's band edges", "program": "VASP 6.6.1, with our DFT code for the band edges and the permittivity, and pydefect 0.10.1 for the correction", "known_error": "Twenty-nine levels of Ti to Cu, nearly all in tetrahedral semiconductors, were 0.2 eV from measured ones on average, but both in gaps of over 3.5 eV were 0.8 too high; formation energies were 0.5 eV off for Schottky and Frenkel pairs, nearly all in halides, and a like calculation of neutral oxygen vacancies was 0.8 eV off."}, "notes": ["Charges from +4 to −2 were calculated, in a supercell of 48 atoms whose images lie 13.5 Å apart. There, at one mean-value k-point, away from Γ, VASP relaxed 40 defect structures with PBEsol, and then, with r²SCAN+rVV10, the best at each charge that the defect held. A relaxation stops, often at its first step in the second functional, once it is predicted to gain under 4 meV more in the first or 8 meV in the second, and that gain is counted. One that runs out of steps may have up to 50 meV left. The size correction (after Kumagai and Oba) uses a static permittivity of 8 to 36 by axis.", "The remaining notes are on the crystal's structure and ground state.", "Without spin–orbit coupling, the gap in r²SCAN+rVV10 of a compound of Pb, Bi or Po can be far wider than the real one, as it is in PbTe and Bi₂Te₃.", "With spin–orbit coupling a gap in r²SCAN+rVV10 is usually too narrow, so it needn't be nearer the real one than the gap without."], "caution": "Some of these results are doubtful; see the notes after them.", "values": {"host_band_gap_eV": 1.73, "stable_charges": [1, 0, -1], "transition_levels": [{"charges": "+1/0", "above_valence_band_eV": 0.35, "below_conduction_band_eV": 1.38}, {"charges": "0/-1", "above_valence_band_eV": 0.56, "below_conduction_band_eV": 1.17}], "formation_energy_with_fermi_level_at_valence_band_top_eV": {"+1": 0.64, "0": 0.99, "-1": 1.54}, "formation_energy_with_fermi_level_in_mid_gap_eV": 0.68, "growth_for_these_energies": {"chemical_potentials_from_elements_at_0_K_eV": {"Mn": -0.95, "Bi": -0.04}, "in_equilibrium_with": ["solid Bi₂Te₃ from the Materials Project", "solid Bi₄Te₃ from the Materials Project", "solid MnI₂ from the Materials Project"]}, "unpaired_electrons": {"+1": 3, "0": 4, "-1": 5}, "capture_of_a_carrier": {"charge_before": 0, "captures": "electron", "zero_phonon_line_eV": 1.17, "relaxation_energy_eV": null, "mean_phonon_energy_meV": null, "huang_rhys_factor": null, "classical_barrier_to_nonradiative_capture_eV": null, "emission_peak_if_radiative_eV": null, "emission_width_at_300_K_eV": null}}, "structure": {"cell": {"a": 6.97, "b": 4.36, "c": 7.677, "beta": 90.81}, "sites": [["Bi", "2e", 0.0129, 0.25, 0.2288], ["Te", "2e", 0.7359, 0.25, 0.9208], ["I", "2e", 0.273, 0.25, 0.5887]], "relaxed_in": "r²SCAN+rVV10", "starting_structure": "a calculated one from the Alexandria database"}, "ground_state": {"method": "r²SCAN+rVV10", "program": "our DFT code", "energy_above_hull_meV_per_atom": 10, "magnetic_order": "none"}, "notes_on_the_results": {"notes": ["Aligned by the mean electrostatic potential, HSE06's valence-band top lies 0.19 eV below r²SCAN+rVV10's, and its conduction-band bottom 0.07 eV above r²SCAN+rVV10's, whose gap is 1.46 eV with the supercell's settings. These values leave out spin–orbit coupling, which narrows the ground state's gap by 1.02 eV. Unless it is said below, a deep level stays put while those edges move, so its depth changes by that edge's shift.", "At a charge of +1, with three unpaired electrons and 82% of the atoms' spin on one Mn, it has 3 Te at 2.72 Å and 3 I at 2.82 Å, where Bi had 3 Te at 3.03 Å and 3 I at 3.28 Å. At a charge of 0, with four unpaired electrons and 89% of the atoms' spin on one Mn, it has 3 Te at 2.72 to 2.86 Å and 3 I at 2.76 to 3.01 Å, where Bi had 3 Te at 3.03 Å and 3 I at 3.28 Å. At a charge of −1, with five unpaired electrons and 96% of the atoms' spin on one Mn, it has 3 Te at 2.87 to 2.90 Å and 3 I at 2.98 to 3.10 Å, where Bi had 3 Te at 3.03 Å and 3 I at 3.28 Å.", "By these energies the crystal can't form from I₂ at 1000 K and 1 bar (−1.06 eV for I), so the growth that needs the least of that gas is taken, whether or not it is the best.", "At a charge of 0 the defect can capture an electron from the conduction-band bottom, which frees 1.17 eV. The energy that the atoms then give to phonons is too sensitive to the small forces that were left on the initial structure, so it isn't given, and nor is what follows from it. Any error in HSE06's gap passes into these energies. Transitions within Mn's own d or f shells weren't calculated.", "At a charge of +4 at least one starting structure didn't settle, or rearranged the whole cell, and is left out. Where Mn has a partly filled d or f shell, its levels are less sure, since r²SCAN misplaces such a shell.", "These numbers aren't settled, and are only for information. With the Fermi level at the valence-band top, the formation energy came out at 3.66 eV at a charge of +4.", "With the Fermi level at the valence-band top, the formation energy is 3.08 eV at a charge of +2 and 6.40 eV at −2. By these runs those charges are never stable, and in a larger cell the defect may not keep them.", "Elemental Mn is taken as antiferromagnetic, body-centred cubic δ-Mn. That came out below α-Mn, the real form at room temperature, in the collinear magnetic orders that we calculated. With the Fermi level less than 0.18 eV below the conduction-band bottom its energy is below zero, so it would form until it had pushed the Fermi level back.", "The charge 0 is stable by only 0.10 eV, which is within this method's error, so it may not be stable at all. Only the nearest neighbours are listed, so longer bonds may be left out.", "The remaining notes are on the crystal's structure and ground state.", "The crystal lies 10 meV per atom above another structure of this formula, one from the Materials Project in space group P3m1."]}, "run_times": {"this_property": ["Our DFT code, r²SCAN single point, 2 runs (6 atoms): 10 s (48 k-points) and 14 s (168 k-points) on 4 vCPUs (Intel Xeon).", "Our DFT code, r²SCAN single point with band energies, 4 runs (6 atoms): from 11 s (105 k-points, bands at 4 k-points) to 26 s (48 k-points, bands at 95 k-points) on 4 vCPUs (Intel Xeon), summing to 65 s.", "Our DFT code, HSE06 single point with band energies (6 atoms, 48 k-points, bands at 5 k-points): 60 s on 16 vCPUs (AMD EPYC).", "Our DFT code, r²SCAN DFPT Γ-point phonons, permittivity and Born charges with their ground state (6 atoms, 72 k-points, 270-point k-mesh for the density and further k-points of its own for the field's response): 55 s on 16 vCPUs (AMD EPYC).", "pydefect, finite-size charge corrections, 43 runs: 2 to 5 s each on 4 vCPUs, summing to 2.1 min.", "Its runs, timed or not, include those on the perfect crystal, and any on an element, but not those behind its hull of competing phases."]}}